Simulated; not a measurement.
{"material": "amorphous Si₅₀Y₂₉La₂₁ oxide", "family": "silicate glasses and oxynitrides", "design": {"base": "Si", "second": "La", "second_percent": 21, "third": "Y", "third_percent": 29, "fourth": null, "fourth_percent": 0, "nitrogen": 0}, "nominal_atomic_percent": {"La": 7.64, "O": 63.64, "Si": 18.18, "Y": 10.55}, "method": "One cell of this glass, which learned potentials quenched from the melt and DFT then relaxed. One cell's values scatter about the glass's. Springs kept the hot anions from pairing. So fast a quench leaves more disorder than a real glass has, and the composition may really crystallise or unmix. VASP then calculated the cells in r²SCAN+rVV10 at one k-point, without spin. A learned potential proposes how the ions follow a strain or a field, and directions in which it slides are pinned. That can leave one cell's modulus a fifth too high. The moduli are Voigt's averages, an upper bound. Neighbours are counted within 1.32 times the cation's usual distance to its three nearest anions, and their means are over the cations. The mean bond length averages each kind of bond's median. The formation energy is from the elements' crystals and molecules, with no correction. The electrons' responses are plain r²SCAN's. The spectrum is of independent electrons on a finer mesh, with the empty bands raised by HSE06's shift. Tauc's line is fitted where α is 30,000 to 200,000 per cm, and no gap is given where it ends well below the cells' lowest transitions. The index is at 633 nm, from ε∞ in a finite field, with that spectrum's dispersion.", "check_against_measurements": {"summary": "Against measurements on dense films and bulk glasses of oxides and oxynitrides, this method's mean error, and its root-mean-square error in a change, were: density 1% low and 5% (45 cases); Young's modulus 18% low and 21% (29 cases); index 1% high and 3% (34 cases); dielectric constant κ 3% low and 37% (76 cases); Tauc gap 13% low and 23% (31 cases, and 1 with no value). Over amorphous materials of all sorts, they were 1% high and 2% for 50 bond lengths, and 1% high and 13% for 53 coordination numbers. No formation energy or thermal conductivity was compared.", "properties": {"density": {"bar": "met", "least_change_taken_as_resolved": "12%"}, "Young's modulus": {"bar": "missed, with an error in a change of 21% (23% among films), against a bar of 11% and 64% for predicting no change", "least_change_taken_as_resolved": "26%"}, "refractive index": {"bar": "missed, with an error in a change of 4.1% among films, against a bar of 3.5% and 19% for predicting no change", "least_change_taken_as_resolved": "7%"}, "dielectric constant κ": {"bar": "missed, with an error in a change of 37% (45% among films), against a bar of 15% and 90% for predicting no change", "least_change_taken_as_resolved": "45%"}, "Tauc gap": {"bar": "missed, with an error in a change of 23%, against a bar of 9% and 39% for predicting no change", "least_change_taken_as_resolved": "26%"}, "mean bond length": {"bar": "missed, with an error in a change of 2.7% among films, against a bar of 2% and 22% for predicting no change", "least_change_taken_as_resolved": "4%"}, "mean coordination number": {"bar": "missed, with an error in a change of 13% (15% among films), against a bar of 10% and 69% for predicting no change", "least_change_taken_as_resolved": "17%"}}}, "atoms_in_the_cell": {"La": 7, "O": 63, "Si": 18, "Y": 11}, "density_g_per_cm3": 4.204, "youngs_modulus_gpa": 95.095, "mean_coordination": 5.306, "mean_bond_length_angstrom": 2.1, "formation_energy_ev_per_atom": -3.431, "static_dielectric_constant": 12.11, "refractive_index": 1.775, "tauc_gap_ev": 6.498, "bulk_modulus_gpa": 88.761, "shear_modulus_gpa": 35.982, "electronic_dielectric_constant": 3.094, "hse06_gap_between_levels_at_gamma_ev": 5.934, "failures": [], "structure_from_the_learned_potential": {"cubic_cell_side_angstrom": 11.107, "positions_angstrom": {"La": [[9.121, 3.582, 2.144], [7.965, 3.229, 7.317], [8.558, 6.905, 8.14], [7.471, 9.245, 3.621], [5.273, 8.645, 0.005], [5.724, 2.029, 0.387], [1.207, 8.983, 0.139]], "O": [[6.35, 7.486, 8.714], [7.844, 5.374, 6.562], [9.445, 10.319, 4.75], [8.432, 7.153, 4.441], [2.076, 10.037, 9.296], [6.704, 2.225, 2.694], [9.828, 1.642, 1.21], [6.086, 5.518, 0.123], [8.942, 1.772, 3.89], [1.636, 8.22, 7.386], [9.235, 0.807, 7.133], [6.656, 0.24, 4.525], [10.725, 6.464, 7.178], [9.67, 4.692, 4.323], [4.067, 8.494, 8.35], [6.582, 5.127, 2.815], [2.283, 5.289, 6.235], [9.694, 8.368, 0.581], [4.172, 5.973, 9.073], [2.233, 7.943, 4.468], [7.368, 7.777, 1.526], [0.992, 2.598, 5.733], [11.064, 1.771, 9.889], [4.481, 2.942, 9.868], [0.394, 9.167, 3.168], [0.17, 4.115, 0.891], [4.429, 4.129, 1.715], [8.637, 10.381, 1.823], [4.202, 1.162, 2.107], [3.79, 10.325, 3.986], [5.068, 11.063, 10.208], [3.181, 9.648, 1.539], [4.622, 6.756, 1.765], [2.124, 2.825, 8.53], [2.959, 7.521, 10.718], [5.777, 7.954, 4.529], [0.225, 10.68, 6.545], [10.817, 7.965, 9.308], [7.714, 3.518, 0.272], [2.206, 3.329, 3.443], [6.031, 10.63, 7.673], [3.468, 1.768, 5.044], [8.626, 6.055, 10.929], [2.503, 4.812, 10.789], [1.227, 0.796, 3.909], [4.3, 3.868, 7.295], [5.538, 9.85, 2.128], [1.473, 6.067, 8.966], [3.071, 10.252, 6.727], [7.53, 9.474, 10.489], [6.661, 2.686, 5.238], [9.606, 10.809, 10.474], [7.585, 4.756, 9.039], [10.451, 3.568, 7.761], [9.519, 6.26, 2.23], [11.099, 6.732, 4.306], [8.963, 9.341, 7.181], [4.524, 4.842, 4.82], [6.841, 1.492, 9.052], [1.542, 6.913, 2.14], [0.548, 11.101, 0.897], [4.338, 1.379, 7.875], [4.799, 6.408, 6.689]], "Si": [[8.736, 7.113, 1.071], [10.623, 0.881, 0.039], [5.47, 0.59, 8.785], [0.997, 7.688, 3.438], [3.843, 5.069, 6.282], [4.905, 7.108, 8.164], [9.719, 10.51, 6.316], [4.128, 10.696, 2.381], [2.83, 6.134, 9.941], [7.336, 1.678, 4.108], [7.455, 4.899, 10.609], [3.744, 2.856, 8.458], [8.775, 9.739, 0.371], [9.602, 6.246, 3.885], [1.952, 2.132, 4.507], [5.482, 5.398, 1.652], [0.591, 7.263, 8.185], [2.689, 9.324, 8.018]], "Y": [[8.066, 10.677, 8.659], [1.691, 10.017, 5.022], [4.066, 8.085, 3.329], [4.826, 0.197, 5.852], [4.732, 3.015, 3.617], [0.603, 3.954, 9.871], [0.244, 4.718, 5.987], [0.402, 1.581, 7.629], [6.541, 5.962, 4.933], [2.035, 4.767, 1.785], [10.396, 0.199, 2.934]]}}, "structure_relaxed_by_dft": {"cubic_cell_side_angstrom": 11.101, "positions_angstrom": {"La": [[9.094, 3.576, 2.145], [7.975, 3.217, 7.314], [8.56, 6.903, 8.11], [7.461, 9.231, 3.622], [5.27, 8.633, 0.02], [5.685, 2.04, 0.394], [1.201, 8.971, 0.157]], "O": [[6.365, 7.503, 8.679], [7.852, 5.363, 6.541], [9.438, 10.307, 4.757], [8.434, 7.153, 4.446], [2.067, 10.043, 9.304], [6.696, 2.224, 2.695], [9.823, 1.644, 1.216], [6.084, 5.542, 0.109], [8.938, 1.778, 3.897], [1.639, 8.227, 7.384], [9.218, 0.792, 7.139], [6.661, 0.234, 4.528], [10.729, 6.457, 7.173], [9.666, 4.681, 4.318], [4.065, 8.495, 8.357], [6.616, 5.123, 2.792], [2.261, 5.333, 6.154], [9.698, 8.362, 0.592], [4.205, 5.975, 9.083], [2.22, 7.96, 4.487], [7.366, 7.766, 1.527], [0.99, 2.587, 5.751], [11.071, 1.772, 9.894], [4.501, 2.974, 9.831], [0.387, 9.174, 3.164], [0.161, 4.125, 0.903], [4.456, 4.108, 1.707], [8.623, 10.374, 1.828], [4.191, 1.15, 2.116], [3.795, 10.306, 3.99], [5.077, 11.072, 10.203], [3.196, 9.613, 1.546], [4.616, 6.741, 1.774], [2.118, 2.824, 8.528], [2.952, 7.508, 10.715], [5.775, 7.936, 4.527], [0.228, 10.667, 6.562], [10.839, 7.933, 9.328], [7.683, 3.518, 0.266], [2.193, 3.339, 3.451], [6.019, 10.631, 7.664], [3.462, 1.762, 5.038], [8.63, 6.045, 10.917], [2.504, 4.803, 10.786], [1.22, 0.803, 3.905], [4.246, 3.888, 7.255], [5.553, 9.847, 2.123], [1.508, 6.047, 8.93], [3.071, 10.265, 6.735], [7.525, 9.453, 10.484], [6.65, 2.681, 5.248], [9.589, 10.809, 10.474], [7.583, 4.756, 9.019], [10.441, 3.559, 7.777], [9.516, 6.248, 2.228], [11.09, 6.734, 4.307], [8.961, 9.319, 7.197], [4.519, 4.864, 4.78], [6.85, 1.497, 9.036], [1.555, 6.924, 2.152], [0.542, 11.086, 0.904], [4.34, 1.399, 7.858], [4.781, 6.419, 6.676]], "Si": [[8.736, 7.1, 1.067], [10.617, 0.88, 0.044], [5.466, 0.609, 8.775], [0.992, 7.697, 3.447], [3.819, 5.096, 6.239], [4.909, 7.115, 8.153], [9.717, 10.493, 6.326], [4.131, 10.674, 2.386], [2.845, 6.12, 9.932], [7.331, 1.677, 4.113], [7.445, 4.902, 10.588], [3.737, 2.872, 8.432], [8.767, 9.729, 0.376], [9.599, 6.238, 3.883], [1.943, 2.135, 4.512], [5.494, 5.394, 1.643], [0.611, 7.249, 8.18], [2.687, 9.332, 8.024]], "Y": [[8.039, 10.655, 8.658], [1.698, 10.03, 5.031], [4.048, 8.049, 3.35], [4.83, 0.2, 5.847], [4.723, 3.006, 3.616], [0.599, 3.951, 9.873], [0.233, 4.699, 5.992], [0.408, 1.566, 7.652], [6.55, 5.94, 4.916], [2.026, 4.77, 1.789], [10.387, 0.199, 2.943]]}}, "run_times": ["melt and quench on the learned potential PET-MAD-S 1.6 (with VASP's single points, to correct its pressure), 6 runs (99 atoms): 7,115 to 8,334 s each on 4 vCPUs (AMD EPYC).", "r²SCAN+rVV10 relaxation in VASP, 6 runs (99 atoms): 379 to 890 s each on 16 vCPUs (AMD EPYC).", "r²SCAN response to a field in VASP, 4 runs (99 atoms): 1,844 to 4,020 s each on 16 vCPUs (AMD EPYC).", "r²SCAN+rVV10 force constants in VASP, 4 runs (99 atoms): 595 to 1,409 s each on 16 vCPUs (AMD EPYC, Intel Xeon).", "r²SCAN+rVV10 elastic constants in VASP, 6 runs (99 atoms): 878 to 1,375 s each on 16 vCPUs (AMD EPYC).", "HSE06 levels in VASP, 4 runs (99 atoms): 211 to 969 s each on 16 vCPUs (AMD EPYC, Intel Xeon).", "r²SCAN optical spectrum in VASP, 4 runs (99 atoms): 679 to 1,236 s each on 16 vCPUs (AMD EPYC, Intel Xeon).", "r²SCAN response to a field in VASP (again, by damped steps, as the Born charges had missed their sum rule) (99 atoms): 2,963 s on 16 vCPUs (AMD EPYC)."]}